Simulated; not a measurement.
{"defect": "interstitial H", "place": "4.0 Å into the amorphous La₂O₃ from interface 1, amorphous La₂O₃ under amorphous SiO₂", "stack": "amorphous La₂O₃ on amorphous SiO₂", "series": ["interstitial H in a stack of amorphous La₂O₃ on amorphous SiO₂, by its depth at interface 1, amorphous La₂O₃ under amorphous SiO₂"], "model": "The clean cell has 195 atoms and is 11.0 × 11.0 Å in the plane. It repeats 13 Å of amorphous La₂O₃ and 13 Å of amorphous SiO₂, with no vacuum. The periodic stack has 13 Å of amorphous La₂O₃ and 13 Å of amorphous SiO₂, with two abrupt interfaces and no hydrogen. Both glasses were melted and quenched together, with walls to keep their cations from mixing, on the learned potential NEP89, and then annealed on the learned potential PET-MAD, while a restraint kept the layers from polarising along the normal. This one was chosen from 8 that r²SCAN relaxed, by their energies, gaps, built-in fields and odd coordinations. r²SCAN aged it by keeping whichever of 280 local disturbances lowered it, and relaxed its atoms and its period at a fixed area. It is one model of many possible local structures.", "method": "Plane-wave PAW DFT in our DFT code, with waves that fade out about a cutoff of 510 eV and end at 561, the one k-point (¼, ¼, ¼) and 0.01 eV of Gaussian smearing. The meta-GGA r²SCAN and the screened hybrid HSE06 each relaxed all the atoms, at a fixed lattice. The learned potential PET-MAD, which knows no charge, relaxed 68 starts near this site and proposed 28 forms. Rough neutral single points, and then the relaxed states' orbitals, suggested which charges could be stable with the Fermi level between about -1.6 and 5.3 eV on HSE06's scale below. No charge past ±4 was tried, nor past ±2 in a cell that differs from the clean one only by an O atom or an added H. r²SCAN relaxed the likeliest forms, and some that were built by rule, with the charge +1, 0 or −1. In each charge that it held, it also relaxed any new form among the lowest two that another learned potential found from those forms and 32 or more distortions. That search had two rounds, whose starts and forms are counted together, repeats included. The second had more and other distortions, and handed up to twice as many forms to r²SCAN. HSE06 relaxed the lowest of them and further starts, with the charge +1, 0 or −1. Each charge's lowest state was then solved again, in every functional, with a free spin and a search for lower electronic states. A charge counts only if it stays at the defect. Its periodic images are removed by this study's own solution of Komsa and Pasquarello's model, with a Gaussian charge and a fitted dipole between layers of calculated permittivity, lined up at the far atoms. As a check, HSE06 relaxed each state again in a cell of twice the area, without that search. A layer's band edges are calculated apart, in the same functional on a k-mesh, and lined up by the potential at its inner atoms. They are the bulk material's, and lack a thin layer's confinement, though a monolayer's are those of the lone sheet. A crystal's have r²SCAN's shift from spin–orbit coupling, which nothing else has, and a glass's lie in the tails of its bands. No energy has vibrations or temperature.", "known_errors": "Against 10 measured levels of dangling bonds at Si and SiC under SiO₂, HSE06 was 0.58 eV off on average (28% of the gap). That failed our check, as it did no better between like cases than predicting no change. On Si its +1/0 levels were on average 0.31 eV too low (28%), and its 0/−1 levels 0.13 eV too high (12%). On SiC those of a C adatom over a second-layer C, which may not be the measured centre, were 2.01 eV too high (62%). Against 46 measured levels of main-group defects in bulk crystals, placed in the middle of such stacks' channels, HSE06 gave a value for 43, and was 0.13 eV off on average (7% of the gap). That missed our marks, but beat predicting no change between like cases. Against 24 measured levels of transition metals placed likewise, HSE06 was 0.18 eV off on average (13% of the gap). That passed our check. Against 9 measured levels in insulators, which are less surely assigned, HSE06 gave a value for 7, and was 0.54 eV off on average (8% of the insulator's calculated gap), mostly too low. That missed our marks, but beat predicting no change between like cases. Against 36 measured valence offsets at insulators, HSE06 was 0.73 eV off on average (36% of their size), mostly too low. That missed our marks, but beat predicting no change between like cases. HSE06's isotropic hyperfine couplings were a median of 22% from 9 measured ones. That missed our marks, but beat predicting no change between like cases. A 4×4 k-mesh moved r²SCAN's formation energies of seven defects by up to 0.03 eV (about 1%) in a stack on Si that is 12 Å wide, and a Si vacancy's by 0.18 eV (about 5%) in one of 11 Å. The search for forms had one round unless the method says two, and it can miss a lower one, above all in a glass. After one round, a harder search put some charge over 0.1 eV lower in r²SCAN in 18 of 70 random defects, by 0.55 eV on average (19% of those formation energies) and up to 1.3. After two, a third round did so in 8 of 50 others, by 0.47 eV on average (23% of those formation energies) and up to 1.0. A state with fewer than two unpaired electrons had our DFT code's light search for lower electronic states, and its standard one lowered none of 180 such states. In 139 defects, VASP's r²SCAN levels on the same structures differed by 0.02 eV on average (0.8% of the first layer's HSE06 gap).", "notes": ["In HSE06 these atoms have left their sites in the clean stack, by up to 1.9 Å: in charge −1, O89. The energies and levels of such a charge include that rearrangement.", "In HSE06's charge 0 the H is no atom or hydride, but still a proton on an anion, and each electron beyond charge +1 lies on the stack's own atoms beside it.", "In a cell of twice the area, charge 0 didn't stay at the defect or gave no result, so it may be bound only by the small cell."], "conventions": "Edges, levels and orbitals count from each functional's own valence edge of amorphous La₂O₃, where that layer comes nearest to the defect. A formation energy has the Fermi level there, and exchanges atoms with H₂ molecules. Atoms keep their numbers in the clean stack. The near atoms' places count from the defect's centre, with z across the layers. Each is at its periodic image nearest that, so a bond may cross the cell's edge. An IAO charge is an atom's charge in our DFT code's intrinsic atomic orbitals. A distortion includes any shift of whole layers against each other, which so small a cell can exaggerate.", "band_edges_eV": {"HSE06": {"amorphous La₂O₃": {"valence": 0.0, "conduction": 4.72}, "amorphous SiO₂": {"valence": -2.12, "conduction": 5.35}}, "HISS": {"amorphous La₂O₃": {"valence": 0.0, "conduction": 5.35}, "amorphous SiO₂": {"valence": -2.4, "conduction": 6.14}}, "TASK": {"amorphous La₂O₃": {"valence": 0.0, "conduction": 4.85}, "amorphous SiO₂": {"valence": -2.18, "conduction": 6.32}}, "r²SCAN": {"amorphous La₂O₃": {"valence": 0.0, "conduction": 3.73}, "amorphous SiO₂": {"valence": -1.91, "conduction": 4.46}}}, "lowest held charges as the Fermi level rises through the gap of amorphous La₂O₃": {"HSE06": ["+1", "−1"], "HISS": ["+1", "−1"], "TASK": ["+1", "−1"], "r²SCAN": ["+1", "−1"]}, "charge_transition_levels": [{"charges": "+1/0", "eV": {"HSE06": 4.12, "HISS": 4.65, "TASK": 3.83, "r²SCAN": 3.36}, "against amorphous La₂O₃": {"in the gap": ["HSE06", "HISS", "TASK", "r²SCAN"]}, "in_HSE06": {"both_charges_can_be_the_lowest": false, "from the edges of amorphous La₂O₃, eV": {"over_valence": 4.12, "under_conduction": 0.6}, "from the edges of amorphous SiO₂, eV": {"over_valence": 6.25, "under_conduction": 1.23}, "at the fixed atoms of charge 0": {"vertical_level_eV": 2.97, "relaxation_energy_eV": 1.15}}}, {"charges": "+1/−1", "eV": {"HSE06": 3.36, "HISS": 3.89, "TASK": 2.73}, "against amorphous La₂O₃": {"in the gap": ["HSE06", "HISS", "TASK", "r²SCAN"]}, "in_HSE06": {"both_charges_can_be_the_lowest": true, "mass_weighted_distortion_angstrom_root_u": 14.9, "note": "The two charges differ in their bonds, so the distortion and any relaxation energy include that rebonding, which may have a barrier.", "from the edges of amorphous La₂O₃, eV": {"over_valence": 3.36, "under_conduction": 1.36}, "from the edges of amorphous SiO₂, eV": {"over_valence": 5.48, "under_conduction": 1.99}, "eV in a cell of twice the area": 3.39}}, {"charges": "0/−1", "eV": {"HISS": 3.12, "TASK": 1.63, "r²SCAN": 1.84}, "against amorphous La₂O₃": {"in the gap": ["HSE06", "HISS", "TASK", "r²SCAN"]}, "in_HSE06": {"both_charges_can_be_the_lowest": false, "note": "The two charges differ in their bonds, so the distortion and any relaxation energy include that rebonding, which may have a barrier.", "from the edges of amorphous La₂O₃, eV": {"under_conduction": 2.12}, "from the edges of amorphous SiO₂, eV": {"over_valence": 4.72, "under_conduction": 2.75}, "at the fixed atoms of charge −1": {"vertical_level_eV": -0.09, "relaxation_energy_eV": 2.69}}}], "U = E(q+1) + E(q−1) − 2E(q), in eV, by q": {"0": {"HSE06": -1.52, "HISS": -1.52, "TASK": -2.2, "r²SCAN": -1.52}}, "charge_states": [{"charge": "+1", "formation_energy_eV": {"HSE06": -3.35, "HISS": -3.94}, "in_HSE06": {"net_spin_moment_mu_B": 0, "atoms": [{"atom": "H196", "bonds_angstrom": {"O126": 0.983, "La20": 2.583}, "bond_angles_degrees": [93.4], "iao_charge": 0.35}, {"atom": "La34", "bonds_angstrom": {"O89": 2.259, "O190": 2.382, "O63": 2.492, "O62": 2.553, "O45": 2.584, "O64": 2.761}, "iao_charge": 1.21, "iao_charge_in_the_clean_stack": 1.2}, {"atom": "O126", "bonds_angstrom": {"H196": 0.983, "La1": 2.347, "La31": 2.561}, "bond_angles_degrees": [101.7, 112.2, 117.6], "iao_charge": -0.75, "iao_charge_in_the_clean_stack": -0.71}], "new_bonds_angstrom": {"La20–O73": 2.71, "La20–H196": 2.58, "La34–O62": 2.55, "O126–H196": 0.98}, "broken_bonds_angstrom": {"La34–O126": 3.58}, "largest_move_of_a_host_atom_angstrom": {"within 5 Å": 0.71, "beyond": 0.4}, "included_correction_for_periodic_images_eV": -0.01, "near_atoms_angstrom": {"H196": [0.03, 0.01, 0.01], "O126": [-0.67, -0.28, 0.64], "O88": [0.86, 0.92, -1.22], "La20": [-1.63, 1.37, -1.43], "O158": [-1.21, -1.2, -2.12], "La12": [2.88, 0.44, 0.28], "La1": [-0.05, -0.54, 2.89], "O134": [2.34, -1.46, -1.05], "La31": [-1.57, -2.61, 0.08], "La18": [0.93, -0.86, -2.84], "O167": [2.03, 0.43, 2.55], "O89": [-3.47, 0.47, -0.24], "O70": [-0.32, -2.78, 2.25], "O64": [-1.67, 1.12, 3.46], "O74": [2.44, 2.97, 1.14], "O146": [-1.5, 3.7, -0.64], "La11": [1.97, -2.41], "O45": [-3.16, -1.98, 2.16], "La34": [-3.91, 0.48, 1.97], "O62": [4.8, -0.58, 1.64], "O190": [-3.96, 2.87, 1.99], "O63": [-4.96, 0.31, 4.22]}}, "change of HSE06's formation energy in a cell of twice the area, eV": -0.02, "higher_forms_without_the_electronic_search": {"HSE06": [{"eV_higher": 0.06, "net_spin_moment_mu_B": 0, "new_bonds_angstrom": {"La8–O81": 2.81, "La19–O168": 2.63, "La34–O62": 2.55, "O190–H196": 0.97}, "broken_bonds_angstrom": {"La8–O168": 3.37, "La10–O195": 3.44, "La19–O177": 3.19}}], "r²SCAN": [{"eV_higher": 0.12, "net_spin_moment_mu_B": 0, "new_bonds_angstrom": {"O190–H196": 0.97}}, {"eV_higher": 1.02, "net_spin_moment_mu_B": 0, "new_bonds_angstrom": {"La7–O166": 2.93, "La12–O89": 2.5, "La25–O64": 2.78, "O126–H196": 0.97}, "broken_bonds_angstrom": {"La20–O89": 4.35, "La31–O126": 3.42, "La34–O64": 4.06}}]}}, {"charge": "0", "formation_energy_eV": {"HSE06": 0.77, "HISS": 0.71, "r²SCAN": 0.76}, "in_HSE06": {"net_spin_moment_mu_B": 1, "atoms": [{"atom": "H196", "bonds_angstrom": {"O126": 0.986, "La20": 2.556}, "bond_angles_degrees": [92.4], "iao_charge": 0.35}, {"atom": "La34", "bonds_angstrom": {"O89": 2.269, "O190": 2.389, "O62": 2.453, "O63": 2.496, "O45": 2.584, "O64": 2.817}, "iao_charge": 1.19, "iao_charge_in_the_clean_stack": 1.2}, {"atom": "O126", "bonds_angstrom": {"H196": 0.986, "La1": 2.353, "La31": 2.552}, "bond_angles_degrees": [101.3, 113.5, 114.1], "iao_charge": -0.75, "iao_charge_in_the_clean_stack": -0.71}], "new_bonds_angstrom": {"La20–O73": 2.74, "La20–H196": 2.56, "La34–O62": 2.45, "O126–H196": 0.99}, "broken_bonds_angstrom": {"La34–O126": 3.56}, "largest_move_of_a_host_atom_angstrom": {"within 5 Å": 0.68, "beyond": 0.54}, "hirshfeld_spins": {"La7": 0.2, "La12": 0.15, "La15": 0.13, "La28": 0.12}, "hyperfine_couplings_MHz": [{"atom": "La7", "isotope": "La-139", "isotropic": 154.9, "principal_values": [138.1, 138.8, 187.7]}, {"atom": "La12", "isotope": "La-139", "isotropic": 81.3, "principal_values": [70.1, 72.9, 101.0]}, {"atom": "La15", "isotope": "La-139", "isotropic": 70.6, "principal_values": [63.9, 65.5, 82.3]}, {"atom": "La1", "isotope": "La-139", "isotropic": 67.8, "principal_values": [60.5, 62.5, 80.3]}], "localised_orbitals": [{"eV": 3.43, "spin": "up", "filling": 1.0, "share_on_the_near_atoms": 0.4, "largest_shares": {"La7": 0.16, "La12": 0.09, "O167": 0.07, "La15": 0.07}}], "included_correction_for_periodic_images_eV": 0.0, "near_atoms_angstrom": {"H196": [0.0, 0.0, 0.0], "O126": [-0.71, -0.29, 0.62], "O88": [0.85, 0.88, -1.21], "La20": [-1.66, 1.32, -1.43], "O158": [-1.22, -1.19, -2.16], "La1": [0.02, -0.57, 2.84], "La12": [2.89, 0.36, 0.27], "La31": [-1.61, -2.62, 0.1], "La18": [0.93, -0.82, -2.9], "O134": [2.57, -1.36, -1.36], "O167": [2.02, 0.56, 2.54], "O89": [-3.48, 0.41, -0.26], "O70": [-0.42, -2.82, 2.25], "O64": [-1.6, 1.12, 3.44], "O74": [2.39, 3.0, 1.06], "La11": [1.98, 2.61, -2.31], "O146": [-1.52, 3.69, -0.66], "O45": [-3.23, -2.01, 2.15], "La34": [-3.91, 0.47, 1.96], "O62": [4.85, -0.44, 1.57], "O190": [-3.94, 2.86, 1.99], "O63": [-4.97, 0.26, 4.21]}}, "higher_forms_without_the_electronic_search": {"r²SCAN": [{"eV_higher": 1.23, "net_spin_moment_mu_B": 1, "new_bonds_angstrom": {"La1–H196": 2.54, "La20–H196": 2.63}}, {"eV_higher": 1.39, "net_spin_moment_mu_B": 1, "new_bonds_angstrom": {"La3–H196": 2.47, "La20–H196": 2.51, "La31–O89": 2.55, "La34–H196": 2.4}, "broken_bonds_angstrom": {"La20–O89": 3.25}}]}}, {"charge": "−1", "formation_energy_eV": {"HSE06": 3.37, "HISS": 3.83}, "in_HSE06": {"net_spin_moment_mu_B": 0, "atoms": [{"atom": "H196", "bonds_angstrom": {"La34": 2.436, "La20": 2.456, "La3": 2.585}, "bond_angles_degrees": [97.4, 102.1, 109.1], "iao_charge": -0.28}, {"atom": "La20", "bonds_angstrom": {"O178": 2.436, "O88": 2.442, "O146": 2.448, "H196": 2.456, "O126": 2.621, "O73": 2.626, "O158": 2.651}, "iao_charge": 1.13, "iao_charge_in_the_clean_stack": 1.21}, {"atom": "O89", "bonds_angstrom": {"La3": 2.274, "La31": 2.441, "La24": 2.523, "La34": 2.549}, "bond_angles_degrees": [92.7, 97.5, 97.8, 108.1, 126.4, 127.8], "iao_charge": -0.7, "iao_charge_in_the_clean_stack": -0.66}, {"atom": "La24", "bonds_angstrom": {"O131": 2.383, "O45": 2.466, "O142": 2.484, "O89": 2.523, "O48": 2.633, "O62": 2.634, "O187": 2.77}, "iao_charge": 1.21, "iao_charge_in_the_clean_stack": 1.19}, {"atom": "O181", "bonds_angstrom": {"Si106": 1.607, "La5": 2.506, "La36": 2.531}, "bond_angles_degrees": [109.5, 117.2, 132.2], "iao_charge": -0.89, "iao_charge_in_the_clean_stack": -0.89}], "new_bonds_angstrom": {"La3–H196": 2.59, "La20–O73": 2.63, "La20–H196": 2.46, "La24–O89": 2.52, "La31–O89": 2.44, "La34–H196": 2.44}, "broken_bonds_angstrom": {"La20–O89": 3.92, "La24–O181": 3.46}, "largest_move_of_a_host_atom_angstrom": {"within 5 Å": 1.83, "beyond": 0.32}, "localised_orbitals": [{"eV": 0.32, "spin": "both", "filling": 1.0, "share_on_the_near_atoms": 0.85, "largest_shares": {"H196": 0.41, "O190": 0.13, "O178": 0.09, "O89": 0.07}}], "included_correction_for_periodic_images_eV": -0.03, "near_atoms_angstrom": {"O126": [-1.52, -0.02, 0.86], "O88": [0.9, 0.94, -1.21], "La20": [-1.49, 1.41, -1.34], "O158": [-1.27, -1.12, -2.09], "La1": [-0.19, -0.48, 2.73], "La12": [2.87, 0.39, 0.26], "O134": [2.35, -1.46, -1.15], "La31": [-1.92, -2.33, 0.09], "La18": [0.89, -0.81, -2.79], "O167": [1.93, 0.48, 2.5], "O70": [-0.32, -2.7, 2.16], "O74": [2.44, 3.03, 1.1], "H196": [-3.71, 1.61, -0.31], "La11": [2.05, 2.63, -2.32], "O146": [-1.43, 3.75, -0.63], "O64": [-1.67, 1.18, 3.55], "La34": [-3.69, 0.48, 1.85], "O73": [-0.16, 2.92, -3.03], "O89": [-4.09, -1.21, -0.02], "O45": [-3.2, -2.02, 2.41], "O178": [-3.37, 1.3, -2.89], "O62": [4.53, -0.7, 1.66], "La3": [-4.94, -0.1, -1.81], "O142": [-3.49, -4.08, -0.07], "La36": [-2.22, -3.28, 3.92], "O131": [4.47, -4.03, -0.32], "La24": [-5.21, -3.0, 1.36], "O187": [4.33, -3.01, 3.71], "La5": [-4.48, 4.3, 3.71], "O181": [-4.46, -4.32, 4.48], "O48": [-5.27, 5.43, 1.9], "Si106": [5.14, -3.68, 4.94]}}, "change of HSE06's formation energy in a cell of twice the area, eV": 0.03, "higher_forms_without_the_electronic_search": {"r²SCAN": [{"eV_higher": 0.45, "net_spin_moment_mu_B": 0, "new_bonds_angstrom": {"La1–H196": 2.74, "La4–H196": 2.76, "La8–O81": 2.54, "La11–O195": 3.07, "La12–H196": 2.69, "La18–O55": 2.76, "La18–O195": 2.86, "La20–H196": 2.56, "La32–O86": 3.07}, "broken_bonds_angstrom": {"La8–O168": 3.56, "La8–O195": 4.16, "La16–O87": 3.66, "La20–O73": 3.49, "La20–O178": 3.57, "La27–O55": 3.65}}, {"eV_higher": 0.5, "net_spin_moment_mu_B": 0, "new_bonds_angstrom": {"La1–H196": 2.51, "La7–O166": 2.74, "La25–H196": 2.4}}, {"eV_higher": 1.26, "net_spin_moment_mu_B": 0, "new_bonds_angstrom": {"La4–H196": 2.52, "La7–O166": 2.62, "La17–H196": 2.38, "Si94–H196": 1.66}}, {"eV_higher": 1.87, "net_spin_moment_mu_B": 0, "new_bonds_angstrom": {"La3–O134": 2.79, "La20–H196": 2.59, "O126–H196": 0.99}, "broken_bonds_angstrom": {"La34–O126": 3.27}}]}}], "agreement_of_the_functionals": {"formation_energies_of_one_sign": "3 of 3"}, "run_times": ["r²SCAN relaxation in our DFT code, 31 runs (195 to 196 atoms): 94 to 2,097 s each on 16 vCPUs (AMD EPYC, AMD EPYC 9755, Intel Xeon).", "search of the defect's forms with the learned potential PET-MAD, 2 runs (196 atoms): 276 to 314 s each on 16 vCPUs (Intel Xeon).", "r²SCAN single point with a search for lower states in our DFT code, 5 runs (195 to 196 atoms): 114 to 228 s each on 16 vCPUs (AMD EPYC, Intel Xeon).", "r²SCAN rough single points on the proposed forms in our DFT code, 4 runs (196 atoms): 132 to 203 s each on 16 vCPUs (Intel Xeon).", "relaxations with a learned potential, and not DFT, 6 runs (196 atoms): 9 to 31 s each on one shared H100.", "HSE06 relaxation in our DFT code, 5 runs (195 to 196 atoms): 438 to 1,432 s each on 16 vCPUs (AMD EPYC, Intel Xeon).", "HSE06 single point with a search for lower states in our DFT code (195 atoms): 28 s on one H200.", "HSE06 single point with a search for lower states in our DFT code, 3 runs (196 atoms): 585 to 1,030 s each on 32 vCPUs (AMD EPYC, Intel Xeon).", "HISS single point with a search for lower states in our DFT code, 3 runs (196 atoms): 44 to 45 s each on one H100.", "HISS single point with a search for lower states in our DFT code (195 atoms): 43 s on one H200.", "TASK single point with a search for lower states in our DFT code, 2 runs (196 atoms): 12 to 13 s each on one H100.", "TASK single point with a search for lower states in our DFT code, 2 runs (195 to 196 atoms): 116 to 432 s each on 16 vCPUs (AMD EPYC, Intel Xeon).", "HSE06 single point with a search for lower states in our DFT code, 2 runs (196 atoms): 30 to 39 s each on one H100.", "r²SCAN relaxation in our DFT code (195 atoms): 16 s on one H100.", "HSE06 relaxation in our DFT code, 4 runs (390 to 391 atoms): 36 to 103 s each on one H100."]}